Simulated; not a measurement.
{"material": "amorphous Ga₀.₆Be₀.₄O₀.₇₉N₀.₃₄ on GaN", "family": "amorphous insulators on GaN and silicon carbide", "design": {"channel": "GaN", "host": "Ga", "guest": "Be", "share": 0.4, "nitrogen": 0.3}, "what": "one periodic stack of amorphous Ga₀.₆Be₀.₄O₀.₇₉N₀.₃₄ and GaN(0001), with two interfaces", "formula": "Be28Ga162H18N146O61", "method": "Quenched from the melt with the learned potential PET-MAD, and partly relaxed in r²SCAN with the channel's inner planes held. The barriers use this stack's line-up, HSE06 edges for the channel, and dielectric-dependent PBE0 edges for the vibrating glass. The channel is two mirrored halves, whose backs are capped with hydrogen and face each other across a gap.", "check_against_measurements": {"summary": "Barriers for holes were compared with 18 photoemission values from three groups, mostly of simple oxides on GaN. A change of insulator within one group's values was 0.63 eV off, against 1.03 eV for predicting no change, but among the metal oxides alone it was hardly better than predicting no change. Barriers for electrons failed the same check (1.6 eV off, no better than no change), and oxynitrides, the interface's own dipole and the other properties are unchecked.", "properties": {"barrier for holes": {"bar": "missed, with an error in a change of 0.63 eV, where 0.5 was allowed and predicting no change gives 1.03", "least_change_taken_as_resolved": "0.65 eV"}}, "failed": {"barrier for electrons": "an error in a change of 1.63 eV, against a bar of 0.50 and 1.60 for predicting no change"}}, "known_limit": "Against 12 measured cases on GaN and SiC, ten of this method's conduction edges were within about 0.8 eV, as often high as low. MgO's was about 3 eV too low, and that of an oxide of Al and Ti 1.5 eV too high. So a change in the barrier for electrons between insulators was no better than predicting none.", "caveats": ["By our own rule, a cell is partly crystallised if its cations' strongest Bragg peak is over half a perfect crystal's. Glassy ones have 0.15 to 0.4 of it, and some lie between.", "The hybrid's gaps of these glasses can miss those of real films by about 2 eV either way. Silica's is 9.9 eV against a measured 8.9 (Afanas'ev and Stesmans, 2000), and MgO's barriers on GaN are 2.3 eV for holes and 0.1 for electrons, against a measured 1.2 and 2.8 (Supardan and colleagues, 2019)."], "against_photoemission": "This very pair wasn't compared. In the check's Ga₂O₃ on GaN, the insulator's conduction edge over the channel's valence edge is 0.38 eV below one group's measured value, and the barrier for holes is within 0.1 eV of one group's measured value. Nitrogen moves the valence edge, and this design may miss by another amount.", "quench_ps": 13.8, "partly_crystallised": false, "strongest_bragg_peak_of_the_cations": 0.246, "barriers_ev": {"electrons": 0.988, "holes": 0.294}, "r2scan_gap_at_one_k_point_ev": 1.372, "largest_force_left_ev_angstrom": 0.086, "structure_from_learned_potential": {"lattice_angstrom": [[9.567, 5.524, 0.0], [-9.567, 5.524, 0.0], [0.0, 0.0, 47.341]], "sites_fractional": [["Ga", 0.0006, 0.502, 0.592], ["Ga", 0.1638, 0.8294, 0.5934], ["Ga", 0.997, 0.9953, 0.5918], ["Ga", 0.1738, 0.3357, 0.5909], ["Ga", 0.3348, 0.6695, 0.5947], ["Ga", 0.334, 0.1635, 0.592], ["Ga", 0.4993, 0.4958, 0.5935], ["Ga", 0.6615, 0.8281, 0.591], ["Ga", 0.5002, 0.998, 0.5916], ["Ga", 0.6708, 0.3321, 0.592], ["Ga", 0.8321, 0.6618, 0.5941], ["Ga", 0.8356, 0.1634, 0.5913], ["N", 0.1688, 0.6665, 0.5794], ["N", 0.3309, 0.9966, 0.5791], ["N", 0.1662, 0.1637, 0.5797], ["N", 0.3389, 0.505, 0.5797], ["N", 0.4976, 0.831, 0.5782], ["N", 0.4989, 0.3311, 0.5791], ["N", 0.666, 0.6614, 0.5798], ["N", 0.8305, 0.9946, 0.5786], ["N", 0.6686, 0.1631, 0.5788], ["N", 0.8356, 0.5011, 0.5783], ["N", 0.9978, 0.8291, 0.5794], ["N", 0.003, 0.334, 0.5791], ["Ga", 0.1674, 0.6669, 0.5381], ["Ga", 0.3327, 0.9991, 0.5378], ["Ga", 0.1668, 0.1661, 0.5378], ["Ga", 0.3351, 0.5021, 0.538], ["Ga", 0.4991, 0.8326, 0.5375], ["Ga", 0.5, 0.3334, 0.5379], ["Ga", 0.667, 0.6654, 0.5381], ["Ga", 0.8328, 0.9992, 0.5374], ["Ga", 0.6668, 0.1661, 0.5376], ["Ga", 0.8338, 0.5007, 0.5376], ["Ga", 0.9996, 0.832, 0.5381], ["Ga", 0.0002, 0.334, 0.5377], ["N", 0.0, 0.5, 0.5243], ["N", 0.1667, 0.8333, 0.5243], ["N", 0.0, 0.0, 0.5243], ["N", 0.1667, 0.3333, 0.5243], ["N", 0.3333, 0.6667, 0.5243], ["N", 0.3333, 0.1667, 0.5243], ["N", 0.5, 0.5, 0.5243], ["N", 0.6667, 0.8333, 0.5243], ["N", 0.5, 0.0, 0.5243], ["N", 0.6667, 0.3333, 0.5243], ["N", 0.8333, 0.6667, 0.5243], ["N", 0.8333, 0.1667, 0.5243], ["Ga", 0.0, 0.5, 0.4829], ["Ga", 0.1667, 0.8333, 0.4829], ["Ga", 0.0, 0.0, 0.4829], ["Ga", 0.1667, 0.3333, 0.4829], ["Ga", 0.3333, 0.6667, 0.4829], ["Ga", 0.3333, 0.1667, 0.4829], ["Ga", 0.5, 0.5, 0.4829], ["Ga", 0.6667, 0.8333, 0.4829], ["Ga", 0.5, 0.0, 0.4829], ["Ga", 0.6667, 0.3333, 0.4829], ["Ga", 0.8333, 0.6667, 0.4829], ["Ga", 0.8333, 0.1667, 0.4829], ["N", 0.1667, 0.6667, 0.4694], ["N", 0.3333, 1.0, 0.4694], ["N", 0.1667, 0.1667, 0.4694], ["N", 0.3333, 0.5, 0.4694], ["N", 0.5, 0.8333, 0.4694], ["N", 0.5, 0.3333, 0.4694], ["N", 0.6667, 0.6667, 0.4694], ["N", 0.8333, 1.0, 0.4694], ["N", 0.6667, 0.1667, 0.4694], ["N", 0.8333, 0.5, 0.4694], ["N", 0.0, 0.8333, 0.4694], ["N", 1.0, 0.3333, 0.4694], ["Ga", 0.1667, 0.6667, 0.4281], ["Ga", 0.3333, 1.0, 0.4281], ["Ga", 0.1667, 0.1667, 0.4281], ["Ga", 0.3333, 0.5, 0.4281], ["Ga", 0.5, 0.8333, 0.4281], ["Ga", 0.5, 0.3333, 0.4281], ["Ga", 0.6667, 0.6667, 0.4281], ["Ga", 0.8333, 1.0, 0.4281], ["Ga", 0.6667, 0.1667, 0.4281], ["Ga", 0.8333, 0.5, 0.4281], ["Ga", 0.0, 0.8333, 0.4281], ["Ga", 1.0, 0.3333, 0.4281], ["N", 0.0, 0.5, 0.4146], ["N", 0.1667, 0.8333, 0.4146], ["N", 0.0, 0.0, 0.4146], ["N", 0.1667, 0.3333, 0.4146], ["N", 0.3333, 0.6667, 0.4146], ["N", 0.3333, 0.1667, 0.4146], ["N", 0.5, 0.5, 0.4146], ["N", 0.6667, 0.8333, 0.4146], ["N", 0.5, 0.0, 0.4146], ["N", 0.6667, 0.3333, 0.4146], ["N", 0.8333, 0.6667, 0.4146], ["N", 0.8333, 0.1667, 0.4146], ["Ga", 0.0, 0.5, 0.3732], ["Ga", 0.1667, 0.8333, 0.3732], ["Ga", 0.0, 0.0, 0.3732], ["Ga", 0.1667, 0.3333, 0.3732], ["Ga", 0.3333, 0.6667, 0.3732], ["Ga", 0.3333, 0.1667, 0.3732], ["Ga", 0.5, 0.5, 0.3732], ["Ga", 0.6667, 0.8333, 0.3732], ["Ga", 0.5, 0.0, 0.3732], ["Ga", 0.6667, 0.3333, 0.3732], ["Ga", 0.8333, 0.6667, 0.3732], ["Ga", 0.8333, 0.1667, 0.3732], ["N", 0.1667, 0.6667, 0.3597], ["N", 0.3333, 1.0, 0.3597], ["N", 0.1667, 0.1667, 0.3597], ["N", 0.3333, 0.5, 0.3597], ["N", 0.5, 0.8333, 0.3597], ["N", 0.5, 0.3333, 0.3597], ["N", 0.6667, 0.6667, 0.3597], ["N", 0.8333, 1.0, 0.3597], ["N", 0.6667, 0.1667, 0.3597], ["N", 0.8333, 0.5, 0.3597], ["N", 0.0, 0.8333, 0.3597], ["N", 1.0, 0.3333, 0.3597], ["H", 0.3333, 1.0, 0.3382], ["H", 0.1667, 0.1667, 0.3382], ["H", 0.3333, 0.5, 0.3382], ["H", 0.5, 0.8333, 0.3382], ["H", 0.6667, 0.6667, 0.3382], ["H", 0.6667, 0.1667, 0.3382], ["H", 0.8333, 0.5, 0.3382], ["H", 0.0, 0.8333, 0.3382], ["H", 1.0, 0.3333, 0.3382], ["Ga", 0.0025, 0.4916, 0.001], ["Ga", 0.1703, 0.8297, 0.0055], ["Ga", 0.0045, 0.0022, 0.0023], ["Ga", 0.1714, 0.3268, 0.0031], ["Ga", 0.3429, 0.661, 0.0003], ["Ga", 0.333, 0.1625, 0.0006], ["Ga", 0.5069, 0.4967, 0.9988], ["Ga", 0.6675, 0.8255, 0.0003], ["Ga", 0.4989, 0.9957, 0.9982], ["Ga", 0.668, 0.3281, 0.9983], ["Ga", 0.8405, 0.6635, 0.9957], ["Ga", 0.8312, 0.1585, 0.9988], ["N", 0.1716, 0.6624, 0.0136], ["N", 0.3356, 0.9965, 0.0141], ["N", 0.1712, 0.1628, 0.016], ["N", 0.3391, 0.4954, 0.0147], ["N", 0.503, 0.8329, 0.0134], ["N", 0.5028, 0.3275, 0.0126], ["N", 0.6766, 0.6633, 0.0131], ["N", 0.8328, 0.9959, 0.014], ["N", 0.6663, 0.162, 0.0123], ["N", 0.8352, 0.4954, 0.012], ["N", 0.0021, 0.8301, 0.0126], ["N", 0.9988, 0.3244, 0.0133], ["Ga", 0.1677, 0.6651, 0.0555], ["Ga", 0.3351, 0.001, 0.0555], ["Ga", 0.1676, 0.1663, 0.0562], ["Ga", 0.335, 0.4999, 0.0552], ["Ga", 0.5008, 0.8339, 0.0546], ["Ga", 0.5007, 0.3333, 0.0542], ["Ga", 0.6683, 0.6662, 0.0542], ["Ga", 0.8324, 0.9996, 0.0549], ["Ga", 0.6667, 0.1664, 0.0541], ["Ga", 0.8327, 0.4998, 0.054], ["Ga", 0.9982, 0.832, 0.055], ["Ga", 0.9991, 0.3313, 0.0549], ["N", 0.0, 0.5, 0.0684], ["N", 0.1667, 0.8333, 0.0684], ["N", 0.0, 0.0, 0.0684], ["N", 0.1667, 0.3333, 0.0684], ["N", 0.3333, 0.6667, 0.0684], ["N", 0.3333, 0.1667, 0.0684], ["N", 0.5, 0.5, 0.0684], ["N", 0.6667, 0.8333, 0.0684], ["N", 0.5, 0.0, 0.0684], ["N", 0.6667, 0.3333, 0.0684], ["N", 0.8333, 0.6667, 0.0684], ["N", 0.8333, 0.1667, 0.0684], ["Ga", 0.0, 0.5, 0.1097], ["Ga", 0.1667, 0.8333, 0.1097], ["Ga", 0.0, 0.0, 0.1097], ["Ga", 0.1667, 0.3333, 0.1097], ["Ga", 0.3333, 0.6667, 0.1097], ["Ga", 0.3333, 0.1667, 0.1097], ["Ga", 0.5, 0.5, 0.1097], ["Ga", 0.6667, 0.8333, 0.1097], ["Ga", 0.5, 0.0, 0.1097], ["Ga", 0.6667, 0.3333, 0.1097], ["Ga", 0.8333, 0.6667, 0.1097], ["Ga", 0.8333, 0.1667, 0.1097], ["N", 0.1667, 0.6667, 0.1232], ["N", 0.3333, 1.0, 0.1232], ["N", 0.1667, 0.1667, 0.1232], ["N", 0.3333, 0.5, 0.1232], ["N", 0.5, 0.8333, 0.1232], ["N", 0.5, 0.3333, 0.1232], ["N", 0.6667, 0.6667, 0.1232], ["N", 0.8333, 1.0, 0.1232], ["N", 0.6667, 0.1667, 0.1232], ["N", 0.8333, 0.5, 0.1232], ["N", 0.0, 0.8333, 0.1232], ["N", 1.0, 0.3333, 0.1232], ["Ga", 0.1667, 0.6667, 0.1646], ["Ga", 0.3333, 1.0, 0.1646], ["Ga", 0.1667, 0.1667, 0.1646], ["Ga", 0.3333, 0.5, 0.1646], ["Ga", 0.5, 0.8333, 0.1646], ["Ga", 0.5, 0.3333, 0.1646], ["Ga", 0.6667, 0.6667, 0.1646], ["Ga", 0.8333, 1.0, 0.1646], ["Ga", 0.6667, 0.1667, 0.1646], ["Ga", 0.8333, 0.5, 0.1646], ["Ga", 0.0, 0.8333, 0.1646], ["Ga", 1.0, 0.3333, 0.1646], ["N", 0.0, 0.5, 0.1781], ["N", 0.1667, 0.8333, 0.1781], ["N", 0.0, 0.0, 0.1781], ["N", 0.1667, 0.3333, 0.1781], ["N", 0.3333, 0.6667, 0.1781], ["N", 0.3333, 0.1667, 0.1781], ["N", 0.5, 0.5, 0.1781], ["N", 0.6667, 0.8333, 0.1781], ["N", 0.5, 0.0, 0.1781], ["N", 0.6667, 0.3333, 0.1781], ["N", 0.8333, 0.6667, 0.1781], ["N", 0.8333, 0.1667, 0.1781], ["Ga", 0.0, 0.5, 0.2194], ["Ga", 0.1667, 0.8333, 0.2194], ["Ga", 0.0, 0.0, 0.2194], ["Ga", 0.1667, 0.3333, 0.2194], ["Ga", 0.3333, 0.6667, 0.2194], ["Ga", 0.3333, 0.1667, 0.2194], ["Ga", 0.5, 0.5, 0.2194], ["Ga", 0.6667, 0.8333, 0.2194], ["Ga", 0.5, 0.0, 0.2194], ["Ga", 0.6667, 0.3333, 0.2194], ["Ga", 0.8333, 0.6667, 0.2194], ["Ga", 0.8333, 0.1667, 0.2194], ["N", 0.1667, 0.6667, 0.233], ["N", 0.3333, 1.0, 0.233], ["N", 0.1667, 0.1667, 0.233], ["N", 0.3333, 0.5, 0.233], ["N", 0.5, 0.8333, 0.233], ["N", 0.5, 0.3333, 0.233], ["N", 0.6667, 0.6667, 0.233], ["N", 0.8333, 1.0, 0.233], ["N", 0.6667, 0.1667, 0.233], ["N", 0.8333, 0.5, 0.233], ["N", 0.0, 0.8333, 0.233], ["N", 1.0, 0.3333, 0.233], ["H", 0.3333, 1.0, 0.2545], ["H", 0.1667, 0.1667, 0.2545], ["H", 0.3333, 0.5, 0.2545], ["H", 0.5, 0.8333, 0.2545], ["H", 0.6667, 0.6667, 0.2545], ["H", 0.6667, 0.1667, 0.2545], ["H", 0.8333, 0.5, 0.2545], ["H", 0.0, 0.8333, 0.2545], ["H", 1.0, 0.3333, 0.2545], ["O", 0.9175, 0.515, 0.7416], ["O", 0.3492, 0.1746, 0.736], ["Be", 0.5025, 0.8397, 0.6434], ["O", 0.1651, 0.1724, 0.9186], ["N", 0.4694, 0.0003, 0.9574], ["Be", 0.4565, 0.5352, 0.8416], ["Ga", 0.3483, 0.9006, 0.7569], ["Be", 0.1677, 0.1686, 0.9519], ["Ga", 0.3934, 0.7453, 0.8197], ["O", 0.2266, 0.2363, 0.6852], ["Ga", 0.0667, 0.1837, 0.8592], ["Be", 0.1966, 0.2819, 0.7898], ["Be", 0.0824, 0.3587, 0.7465], ["Be", 0.7356, 0.982, 0.7867], ["Be", 0.6644, 0.6245, 0.7516], ["O", 0.9279, 0.3597, 0.8197], ["O", 0.6768, 0.3157, 0.9574], ["Ga", 0.3838, 0.8094, 0.9436], ["N", 0.4808, 0.3149, 0.8867], ["N", 0.3296, 0.9895, 0.6865], ["Be", 0.0125, 0.1001, 0.9086], ["O", 0.356, 0.1594, 0.632], ["Ga", 0.0331, 0.1869, 0.6996], ["O", 0.0232, 0.4663, 0.8713], ["Ga", 0.1902, 0.4781, 0.9499], ["O", 0.9698, 0.6584, 0.7911], ["Ga", 0.8265, 0.4832, 0.6485], ["Be", 0.4911, 0.2891, 0.8395], ["N", 0.8979, 0.6547, 0.9562], ["O", 0.0402, 0.5066, 0.9622], ["Be", 0.66, 0.1849, 0.7763], ["O", 0.0692, 0.2775, 0.7729], ["O", 0.3416, 0.4005, 0.7762], ["N", 0.9568, 0.2862, 0.7229], ["Ga", 0.9475, 0.2185, 0.8032], ["O", 0.5645, 0.8949, 0.6741], ["Ga", 0.8809, 0.8796, 0.719], ["Ga", 0.6344, 0.2816, 0.8841], ["Ga", 0.6463, 0.1387, 0.9407], ["Ga", 0.2712, 0.4034, 0.6657], ["O", 0.7722, 0.7463, 0.8168], ["Ga", 0.1424, 0.7455, 0.8099], ["N", 0.1358, 0.6461, 0.6922], ["Ga", 0.2086, 0.8276, 0.9071], ["Ga", 0.2851, 0.6353, 0.711], ["O", 0.8067, 0.4183, 0.6862], ["Ga", 0.4911, 0.9711, 0.6986], ["Ga", 0.524, 0.9424, 0.8806], ["Be", 0.0443, 0.6457, 0.9539], ["O", 0.6722, 0.8235, 0.9614], ["Ga", 0.8949, 0.7653, 0.9234], ["O", 0.5015, 0.4835, 0.6356], ["Be", 0.706, 0.9084, 0.6866], ["N", 0.8886, 0.9306, 0.9144], ["Be", 0.6274, 0.6994, 0.7977], ["N", 0.6451, 0.1285, 0.8996], ["O", 0.9747, 0.9749, 0.6311], ["O", 0.3871, 0.1283, 0.8293], ["O", 0.2922, 0.1307, 0.9625], ["N", 0.7357, 0.9375, 0.7213], ["O", 0.0885, 0.3632, 0.6773], ["O", 0.7201, 0.6053, 0.9139], ["Be", 0.6543, 0.3069, 0.7031], ["O", 0.8822, 0.0371, 0.6774], ["O", 0.8379, 0.022, 0.8115], ["N", 0.6786, 0.3345, 0.6307], ["O", 0.6208, 0.7986, 0.6294], ["O", 0.6332, 0.3397, 0.7358], ["O", 0.1632, 0.4666, 0.9121], ["O", 0.0097, 0.0422, 0.9647], ["Ga", 0.3272, 0.601, 0.8933], ["Be", 0.3497, 0.0502, 0.9457], ["O", 0.0422, 0.0568, 0.7271], ["Ga", 0.781, 0.1259, 0.7298], ["Ga", 0.6579, 0.6668, 0.6471], ["N", 0.3251, 0.8358, 0.7944], ["O", 0.2, 0.6344, 0.8288], ["Be", 0.5293, 0.6268, 0.7004], ["O", 0.3355, 0.6928, 0.6347], ["Be", 0.7656, 0.4145, 0.7544], ["O", 0.4819, 0.9217, 0.841], ["O", 0.1793, 0.1207, 0.788], ["O", 0.4645, 0.4027, 0.8258], ["N", 0.842, 0.5803, 0.8414], ["Ga", 0.1194, 0.4506, 0.8392], ["O", 0.3096, 0.0208, 0.9133], ["Ga", 0.9232, 0.5624, 0.8756], ["O", 0.6397, 0.1431, 0.7095], ["Ga", 0.964, 0.458, 0.7074], ["O", 0.4623, 0.5869, 0.914], ["N", 0.1652, 0.0866, 0.8637], ["O", 0.2312, 0.4934, 0.7382], ["O", 0.6095, 0.5652, 0.7807], ["N", 0.3627, 0.645, 0.9604], ["Be", 0.9128, 0.7158, 0.8164], ["N", 0.118, 0.2836, 0.826], ["N", 0.0786, 0.858, 0.8274], ["N", 0.3645, 0.793, 0.901], ["O", 0.4773, 0.9669, 0.6302], ["Be", 0.8004, 0.9027, 0.8851], ["N", 0.023, 0.7528, 0.8935], ["O", 0.6317, 0.8309, 0.7795], ["O", 0.8849, 0.1646, 0.6296], ["O", 0.0023, 0.8457, 0.6883], ["O", 0.6646, 0.7237, 0.6839], ["Ga", 0.3435, 0.1688, 0.6971], ["O", 0.1883, 0.7765, 0.9466], ["Ga", 0.0395, 0.8845, 0.865], ["O", 0.5999, 0.6063, 0.8608], ["O", 0.5201, 0.2987, 0.6844], ["N", 0.1593, 0.8665, 0.7438], ["Be", 0.491, 0.6088, 0.947], ["Ga", 0.1633, 0.664, 0.6501], ["O", 0.18, 0.3186, 0.9643], ["Be", 0.8293, 0.8969, 0.8285], ["Be", 0.363, 0.4946, 0.7511], ["Be", 0.4731, 0.4508, 0.7947], ["Be", 0.7825, 0.1095, 0.8882], ["Ga", 0.5514, 0.5088, 0.8942], ["Be", 0.7229, 0.6303, 0.8424], ["Ga", 0.332, 0.9865, 0.6459], ["Ga", 0.1983, 0.0579, 0.8235], ["Ga", 0.2981, 0.1687, 0.8948], ["Ga", 0.1547, 0.8333, 0.703], ["N", 0.002, 0.503, 0.6333], ["N", 0.4155, 0.8208, 0.7283], ["Ga", 0.5773, 0.8145, 0.7423], ["Ga", 0.8304, 0.9757, 0.9486], ["O", 0.696, 0.95, 0.8803], ["N", 0.1555, 0.8282, 0.6348], ["O", 0.5363, 0.5136, 0.9614], ["O", 0.186, 0.3575, 0.6298], ["Ga", 0.0124, 0.3419, 0.6421], ["Ga", 0.7501, 0.4856, 0.9374], ["Ga", 0.4419, 0.0212, 0.8102], ["O", 0.8791, 0.8993, 0.8589], ["N", 0.4922, 0.0926, 0.7712], ["Ga", 0.9672, 0.7, 0.7534], ["N", 0.8247, 0.6601, 0.6363], ["Ga", 0.9894, 0.8293, 0.6493], ["Ga", 0.5212, 0.3191, 0.6457], ["O", 0.7556, 0.1182, 0.7716], ["O", 0.7998, 0.4272, 0.9024], ["O", 0.7288, 0.3437, 0.7843], ["O", 0.4853, 0.6496, 0.8166], ["Ga", 0.1722, 0.0495, 0.7519], ["Be", 0.496, 0.2146, 0.7494], ["Ga", 0.7923, 0.4109, 0.8208], ["N", 0.8224, 0.7273, 0.7423], ["Be", 0.9074, 0.0519, 0.6457], ["O", 0.7964, 0.126, 0.9584], ["O", 0.3804, 0.5636, 0.6869], ["N", 0.9579, 0.1952, 0.8895], ["Be", 0.0329, 0.369, 0.8939], ["O", 0.5205, 0.6152, 0.7344], ["O", 0.317, 0.5175, 0.8595], ["O", 0.6392, 0.2887, 0.8441]]}, "structure_after_r2scan": {"lattice_angstrom": [[9.567, 5.524, 0.0], [-9.567, 5.524, 0.0], [0.0, 0.0, 47.341]], "sites_fractional": [["Ga", 0.9989, 0.5045, 0.5923], ["Ga", 0.1624, 0.8319, 0.5935], ["Ga", 0.9958, 0.9978, 0.5921], ["Ga", 0.1722, 0.3382, 0.5913], ["Ga", 0.333, 0.6713, 0.595], ["Ga", 0.333, 0.166, 0.592], ["Ga", 0.4983, 0.4986, 0.5936], ["Ga", 0.66, 0.8308, 0.5913], ["Ga", 0.4983, 1.0, 0.5919], ["Ga", 0.6691, 0.3344, 0.5923], ["Ga", 0.8305, 0.6646, 0.5945], ["Ga", 0.8346, 0.1659, 0.5915], ["N", 0.1675, 0.6687, 0.5795], ["N", 0.3296, 0.9987, 0.579], ["N", 0.1651, 0.1662, 0.5798], ["N", 0.3379, 0.5072, 0.5797], ["N", 0.4958, 0.8329, 0.5783], ["N", 0.4978, 0.3336, 0.579], ["N", 0.6649, 0.6643, 0.5798], ["N", 0.8294, 0.9968, 0.5787], ["N", 0.6674, 0.1652, 0.579], ["N", 0.8341, 0.5035, 0.5784], ["N", 0.9965, 0.8315, 0.5794], ["N", 0.0018, 0.3366, 0.579], ["Ga", 0.1674, 0.6672, 0.5383], ["Ga", 0.3326, 0.9993, 0.5379], ["Ga", 0.1666, 0.1664, 0.5379], ["Ga", 0.3351, 0.5024, 0.5382], ["Ga", 0.4988, 0.8328, 0.5377], ["Ga", 0.4999, 0.3338, 0.5379], ["Ga", 0.6668, 0.6657, 0.5383], ["Ga", 0.8326, 0.9994, 0.5376], ["Ga", 0.6666, 0.1663, 0.5378], ["Ga", 0.8337, 0.5011, 0.5378], ["Ga", 0.9994, 0.8322, 0.5382], ["Ga", 0.0002, 0.3343, 0.5378], ["N", 0.0, 0.5, 0.5243], ["N", 0.1667, 0.8333, 0.5243], ["N", 0.0, 0.0, 0.5243], ["N", 0.1667, 0.3333, 0.5243], ["N", 0.3333, 0.6667, 0.5243], ["N", 0.3333, 0.1667, 0.5243], ["N", 0.5, 0.5, 0.5243], ["N", 0.6667, 0.8333, 0.5243], ["N", 0.5, 0.0, 0.5243], ["N", 0.6667, 0.3333, 0.5243], ["N", 0.8333, 0.6667, 0.5243], ["N", 0.8333, 0.1667, 0.5243], ["Ga", 0.0, 0.5, 0.4829], ["Ga", 0.1667, 0.8333, 0.4829], ["Ga", 0.0, 0.0, 0.4829], ["Ga", 0.1667, 0.3333, 0.4829], ["Ga", 0.3333, 0.6667, 0.4829], ["Ga", 0.3333, 0.1667, 0.4829], ["Ga", 0.5, 0.5, 0.4829], ["Ga", 0.6667, 0.8333, 0.4829], ["Ga", 0.5, 0.0, 0.4829], ["Ga", 0.6667, 0.3333, 0.4829], ["Ga", 0.8333, 0.6667, 0.4829], ["Ga", 0.8333, 0.1667, 0.4829], ["N", 0.1667, 0.6667, 0.4694], ["N", 0.3333, 1.0, 0.4694], ["N", 0.1667, 0.1667, 0.4694], ["N", 0.3333, 0.5, 0.4694], ["N", 0.5, 0.8333, 0.4694], ["N", 0.5, 0.3333, 0.4694], ["N", 0.6667, 0.6667, 0.4694], ["N", 0.8333, 1.0, 0.4694], ["N", 0.6667, 0.1667, 0.4694], ["N", 0.8333, 0.5, 0.4694], ["N", 0.0, 0.8333, 0.4694], ["N", 1.0, 0.3333, 0.4694], ["Ga", 0.1667, 0.6667, 0.4281], ["Ga", 0.3333, 1.0, 0.4281], ["Ga", 0.1667, 0.1667, 0.4281], ["Ga", 0.3333, 0.5, 0.4281], ["Ga", 0.5, 0.8333, 0.4281], ["Ga", 0.5, 0.3333, 0.4281], ["Ga", 0.6667, 0.6667, 0.4281], ["Ga", 0.8333, 1.0, 0.4281], ["Ga", 0.6667, 0.1667, 0.4281], ["Ga", 0.8333, 0.5, 0.4281], ["Ga", 0.0, 0.8333, 0.4281], ["Ga", 1.0, 0.3333, 0.4281], ["N", 0.0, 0.5, 0.4146], ["N", 0.1667, 0.8333, 0.4146], ["N", 0.0, 0.0, 0.4146], ["N", 0.1667, 0.3333, 0.4146], ["N", 0.3333, 0.6667, 0.4146], ["N", 0.3333, 0.1667, 0.4146], ["N", 0.5, 0.5, 0.4146], ["N", 0.6667, 0.8333, 0.4146], ["N", 0.5, 0.0, 0.4146], ["N", 0.6667, 0.3333, 0.4146], ["N", 0.8333, 0.6667, 0.4146], ["N", 0.8333, 0.1667, 0.4146], ["Ga", 0.0, 0.5, 0.3732], ["Ga", 0.1667, 0.8333, 0.3732], ["Ga", 0.0, 0.0, 0.3732], ["Ga", 0.1667, 0.3333, 0.3732], ["Ga", 0.3333, 0.6667, 0.3732], ["Ga", 0.3333, 0.1667, 0.3732], ["Ga", 0.5, 0.5, 0.3732], ["Ga", 0.6667, 0.8333, 0.3732], ["Ga", 0.5, 0.0, 0.3732], ["Ga", 0.6667, 0.3333, 0.3732], ["Ga", 0.8333, 0.6667, 0.3732], ["Ga", 0.8333, 0.1667, 0.3732], ["N", 0.1667, 0.6667, 0.3597], ["N", 0.3333, 1.0, 0.3597], ["N", 0.1667, 0.1667, 0.3597], ["N", 0.3333, 0.5, 0.3597], ["N", 0.5, 0.8333, 0.3597], ["N", 0.5, 0.3333, 0.3597], ["N", 0.6667, 0.6667, 0.3597], ["N", 0.8333, 1.0, 0.3597], ["N", 0.6667, 0.1667, 0.3597], ["N", 0.8333, 0.5, 0.3597], ["N", 0.0, 0.8333, 0.3597], ["N", 1.0, 0.3333, 0.3597], ["H", 0.3333, 1.0, 0.3382], ["H", 0.1667, 0.1667, 0.3382], ["H", 0.3333, 0.5, 0.3382], ["H", 0.5, 0.8333, 0.3382], ["H", 0.6667, 0.6667, 0.3382], ["H", 0.6667, 0.1667, 0.3382], ["H", 0.8333, 0.5, 0.3382], ["H", 0.0, 0.8333, 0.3382], ["H", 1.0, 0.3333, 0.3382], ["Ga", 0.0006, 0.4956, 0.0009], ["Ga", 0.169, 0.8332, 0.0039], ["Ga", 0.0026, 0.0057, 0.0021], ["Ga", 0.1696, 0.3307, 0.0028], ["Ga", 0.3408, 0.6648, 0.0002], ["Ga", 0.331, 0.1661, 0.0005], ["Ga", 0.504, 0.5, 0.9987], ["Ga", 0.6654, 0.8288, 0.0003], ["Ga", 0.4974, 0.0, 0.998], ["Ga", 0.6666, 0.3322, 0.9983], ["Ga", 0.8384, 0.667, 0.9957], ["Ga", 0.829, 0.1621, 0.9987], ["N", 0.1698, 0.6662, 0.0136], ["N", 0.3335, 0.9996, 0.0139], ["N", 0.1693, 0.1665, 0.0159], ["N", 0.3373, 0.499, 0.0147], ["N", 0.5013, 0.8366, 0.0134], ["N", 0.5014, 0.331, 0.0126], ["N", 0.6744, 0.6664, 0.0131], ["N", 0.8311, 0.9994, 0.014], ["N", 0.6648, 0.1659, 0.0124], ["N", 0.8338, 0.499, 0.0122], ["N", 0.0014, 0.8339, 0.0125], ["N", 0.9968, 0.3278, 0.0133], ["Ga", 0.1677, 0.666, 0.0552], ["Ga", 0.3346, 0.0008, 0.0552], ["Ga", 0.1674, 0.1667, 0.056], ["Ga", 0.3349, 0.5002, 0.0551], ["Ga", 0.5006, 0.8343, 0.0544], ["Ga", 0.5006, 0.3337, 0.0541], ["Ga", 0.6682, 0.6665, 0.054], ["Ga", 0.8322, 1.0, 0.0548], ["Ga", 0.6664, 0.1667, 0.054], ["Ga", 0.8325, 0.5, 0.0539], ["Ga", 0.9985, 0.8325, 0.0547], ["Ga", 0.9988, 0.3317, 0.0547], ["N", 0.0, 0.5, 0.0684], ["N", 0.1667, 0.8333, 0.0684], ["N", 0.0, 0.0, 0.0684], ["N", 0.1667, 0.3333, 0.0684], ["N", 0.3333, 0.6667, 0.0684], ["N", 0.3333, 0.1667, 0.0684], ["N", 0.5, 0.5, 0.0684], ["N", 0.6667, 0.8333, 0.0684], ["N", 0.5, 0.0, 0.0684], ["N", 0.6667, 0.3333, 0.0684], ["N", 0.8333, 0.6667, 0.0684], ["N", 0.8333, 0.1667, 0.0684], ["Ga", 0.0, 0.5, 0.1097], ["Ga", 0.1667, 0.8333, 0.1097], ["Ga", 0.0, 0.0, 0.1097], ["Ga", 0.1667, 0.3333, 0.1097], ["Ga", 0.3333, 0.6667, 0.1097], ["Ga", 0.3333, 0.1667, 0.1097], ["Ga", 0.5, 0.5, 0.1097], ["Ga", 0.6667, 0.8333, 0.1097], ["Ga", 0.5, 0.0, 0.1097], ["Ga", 0.6667, 0.3333, 0.1097], ["Ga", 0.8333, 0.6667, 0.1097], ["Ga", 0.8333, 0.1667, 0.1097], ["N", 0.1667, 0.6667, 0.1232], ["N", 0.3333, 1.0, 0.1232], ["N", 0.1667, 0.1667, 0.1232], ["N", 0.3333, 0.5, 0.1232], ["N", 0.5, 0.8333, 0.1232], ["N", 0.5, 0.3333, 0.1232], ["N", 0.6667, 0.6667, 0.1232], ["N", 0.8333, 1.0, 0.1232], ["N", 0.6667, 0.1667, 0.1232], ["N", 0.8333, 0.5, 0.1232], ["N", 0.0, 0.8333, 0.1232], ["N", 1.0, 0.3333, 0.1232], ["Ga", 0.1667, 0.6667, 0.1646], ["Ga", 0.3333, 1.0, 0.1646], ["Ga", 0.1667, 0.1667, 0.1646], ["Ga", 0.3333, 0.5, 0.1646], ["Ga", 0.5, 0.8333, 0.1646], ["Ga", 0.5, 0.3333, 0.1646], ["Ga", 0.6667, 0.6667, 0.1646], ["Ga", 0.8333, 1.0, 0.1646], ["Ga", 0.6667, 0.1667, 0.1646], ["Ga", 0.8333, 0.5, 0.1646], ["Ga", 0.0, 0.8333, 0.1646], ["Ga", 1.0, 0.3333, 0.1646], ["N", 0.0, 0.5, 0.1781], ["N", 0.1667, 0.8333, 0.1781], ["N", 0.0, 0.0, 0.1781], ["N", 0.1667, 0.3333, 0.1781], ["N", 0.3333, 0.6667, 0.1781], ["N", 0.3333, 0.1667, 0.1781], ["N", 0.5, 0.5, 0.1781], ["N", 0.6667, 0.8333, 0.1781], ["N", 0.5, 0.0, 0.1781], ["N", 0.6667, 0.3333, 0.1781], ["N", 0.8333, 0.6667, 0.1781], ["N", 0.8333, 0.1667, 0.1781], ["Ga", 0.0, 0.5, 0.2194], ["Ga", 0.1667, 0.8333, 0.2194], ["Ga", 0.0, 0.0, 0.2194], ["Ga", 0.1667, 0.3333, 0.2194], ["Ga", 0.3333, 0.6667, 0.2194], ["Ga", 0.3333, 0.1667, 0.2194], ["Ga", 0.5, 0.5, 0.2194], ["Ga", 0.6667, 0.8333, 0.2194], ["Ga", 0.5, 0.0, 0.2194], ["Ga", 0.6667, 0.3333, 0.2194], ["Ga", 0.8333, 0.6667, 0.2194], ["Ga", 0.8333, 0.1667, 0.2194], ["N", 0.1667, 0.6667, 0.233], ["N", 0.3333, 1.0, 0.233], ["N", 0.1667, 0.1667, 0.233], ["N", 0.3333, 0.5, 0.233], ["N", 0.5, 0.8333, 0.233], ["N", 0.5, 0.3333, 0.233], ["N", 0.6667, 0.6667, 0.233], ["N", 0.8333, 1.0, 0.233], ["N", 0.6667, 0.1667, 0.233], ["N", 0.8333, 0.5, 0.233], ["N", 0.0, 0.8333, 0.233], ["N", 1.0, 0.3333, 0.233], ["H", 0.3333, 1.0, 0.2545], ["H", 0.1667, 0.1667, 0.2545], ["H", 0.3333, 0.5, 0.2545], ["H", 0.5, 0.8333, 0.2545], ["H", 0.6667, 0.6667, 0.2545], ["H", 0.6667, 0.1667, 0.2545], ["H", 0.8333, 0.5, 0.2545], ["H", 0.0, 0.8333, 0.2545], ["H", 1.0, 0.3333, 0.2545], ["O", 0.9119, 0.5267, 0.7419], ["O", 0.3439, 0.184, 0.7359], ["Be", 0.4989, 0.8439, 0.6437], ["O", 0.1592, 0.1805, 0.9189], ["N", 0.4661, 0.0077, 0.9575], ["Be", 0.4523, 0.5497, 0.8419], ["Ga", 0.3435, 0.9124, 0.7573], ["Be", 0.1638, 0.1756, 0.9518], ["Ga", 0.3856, 0.7568, 0.8207], ["O", 0.2224, 0.2429, 0.6849], ["Ga", 0.0584, 0.1945, 0.8595], ["Be", 0.1911, 0.2922, 0.7894], ["Be", 0.077, 0.3688, 0.7465], ["Be", 0.7306, 0.9966, 0.7865], ["Be", 0.6589, 0.6381, 0.7519], ["O", 0.9238, 0.3754, 0.8192], ["O", 0.6734, 0.324, 0.9576], ["Ga", 0.3792, 0.8164, 0.9435], ["N", 0.4762, 0.3267, 0.8882], ["N", 0.3251, 0.9966, 0.6866], ["Be", 0.0072, 0.1108, 0.9087], ["O", 0.3546, 0.1635, 0.6316], ["Ga", 0.0273, 0.1956, 0.6998], ["O", 0.0157, 0.4766, 0.8715], ["Ga", 0.1862, 0.4849, 0.9496], ["O", 0.9637, 0.6714, 0.7915], ["Ga", 0.8229, 0.4881, 0.6488], ["Be", 0.4878, 0.302, 0.838], ["N", 0.8935, 0.6613, 0.9562], ["O", 0.0365, 0.5134, 0.9622], ["Be", 0.6544, 0.1989, 0.7763], ["O", 0.0637, 0.2892, 0.773], ["O", 0.3365, 0.4116, 0.7762], ["N", 0.9522, 0.2962, 0.7227], ["Ga", 0.943, 0.2326, 0.8034], ["O", 0.5579, 0.9, 0.6744], ["Ga", 0.8749, 0.8909, 0.7194], ["Ga", 0.6285, 0.2942, 0.8841], ["Ga", 0.6419, 0.148, 0.9406], ["Ga", 0.2671, 0.4101, 0.6661], ["O", 0.7676, 0.761, 0.8169], ["Ga", 0.1365, 0.7582, 0.8102], ["N", 0.1311, 0.6548, 0.6923], ["Ga", 0.2031, 0.8384, 0.9077], ["Ga", 0.281, 0.6457, 0.7113], ["O", 0.8013, 0.427, 0.6865], ["Ga", 0.4866, 0.9794, 0.6989], ["Ga", 0.5174, 0.9541, 0.8811], ["Be", 0.0392, 0.6518, 0.9538], ["O", 0.6702, 0.8302, 0.9617], ["Ga", 0.8885, 0.7739, 0.9232], ["O", 0.5009, 0.4886, 0.6353], ["Be", 0.701, 0.9178, 0.6868], ["N", 0.8836, 0.9404, 0.9142], ["Be", 0.6223, 0.715, 0.7981], ["N", 0.6392, 0.1403, 0.8998], ["O", 0.9706, 0.9787, 0.6311], ["O", 0.3823, 0.1417, 0.8292], ["O", 0.2882, 0.1373, 0.9627], ["N", 0.73, 0.9483, 0.7213], ["O", 0.0846, 0.3688, 0.6772], ["O", 0.7129, 0.6158, 0.9146], ["Be", 0.6491, 0.3142, 0.7032], ["O", 0.8772, 0.043, 0.6774], ["O", 0.8323, 0.0356, 0.8113], ["N", 0.6755, 0.3384, 0.6309], ["O", 0.6179, 0.8034, 0.6296], ["O", 0.6282, 0.3477, 0.7357], ["O", 0.1575, 0.4781, 0.9121], ["O", 0.0059, 0.0492, 0.9649], ["Ga", 0.3217, 0.6119, 0.8931], ["Be", 0.3474, 0.0592, 0.9456], ["O", 0.038, 0.0676, 0.7269], ["Ga", 0.7754, 0.1372, 0.7299], ["Ga", 0.6556, 0.6724, 0.6475], ["N", 0.3193, 0.847, 0.7947], ["O", 0.1924, 0.6469, 0.8296], ["Be", 0.524, 0.6342, 0.7006], ["O", 0.3315, 0.697, 0.6348], ["Be", 0.7598, 0.4268, 0.7545], ["O", 0.4739, 0.9342, 0.8417], ["O", 0.1739, 0.1319, 0.7879], ["O", 0.4612, 0.4173, 0.8258], ["N", 0.8367, 0.595, 0.8417], ["Ga", 0.1115, 0.4619, 0.8392], ["O", 0.3057, 0.031, 0.9135], ["Ga", 0.9182, 0.575, 0.8756], ["O", 0.6352, 0.1524, 0.709], ["Ga", 0.9585, 0.4684, 0.708], ["O", 0.4545, 0.5949, 0.9141], ["N", 0.1604, 0.1, 0.8641], ["O", 0.2259, 0.5043, 0.7384], ["O", 0.6043, 0.5806, 0.7811], ["N", 0.3582, 0.6513, 0.9605], ["Be", 0.9084, 0.7304, 0.8168], ["N", 0.1118, 0.2957, 0.8264], ["N", 0.0731, 0.8716, 0.8275], ["N", 0.3584, 0.8024, 0.9016], ["O", 0.4727, 0.9698, 0.6303], ["Be", 0.7947, 0.9139, 0.8849], ["N", 0.0182, 0.7646, 0.8939], ["O", 0.6264, 0.8451, 0.7795], ["O", 0.8827, 0.1695, 0.6297], ["O", 0.9996, 0.8542, 0.6881], ["O", 0.6591, 0.7295, 0.6841], ["Ga", 0.3387, 0.1759, 0.6971], ["O", 0.183, 0.7858, 0.948], ["Ga", 0.0355, 0.8979, 0.8652], ["O", 0.5956, 0.6206, 0.8611], ["O", 0.5155, 0.3064, 0.6845], ["N", 0.1544, 0.8771, 0.744], ["Be", 0.4822, 0.6116, 0.9468], ["Ga", 0.1594, 0.6691, 0.6504], ["O", 0.1769, 0.326, 0.9642], ["Be", 0.8259, 0.9121, 0.8283], ["Be", 0.3577, 0.5061, 0.7512], ["Be", 0.468, 0.4654, 0.7949], ["Be", 0.7765, 0.1207, 0.8888], ["Ga", 0.5461, 0.5198, 0.8942], ["Be", 0.7177, 0.6445, 0.8425], ["Ga", 0.3282, 0.9907, 0.6462], ["Ga", 0.1929, 0.0717, 0.8239], ["Ga", 0.2937, 0.1805, 0.8949], ["Ga", 0.1502, 0.8418, 0.7034], ["N", 0.9983, 0.5079, 0.6334], ["N", 0.4097, 0.8307, 0.7285], ["Ga", 0.5716, 0.8255, 0.7424], ["Ga", 0.8263, 0.9828, 0.9484], ["O", 0.6895, 0.961, 0.8811], ["N", 0.1523, 0.8328, 0.6347], ["O", 0.5303, 0.5186, 0.9613], ["O", 0.1835, 0.3658, 0.6298], ["Ga", 0.0087, 0.347, 0.6423], ["Ga", 0.7437, 0.4942, 0.9372], ["Ga", 0.4358, 0.0324, 0.8104], ["O", 0.877, 0.9174, 0.8588], ["N", 0.4862, 0.1041, 0.7714], ["Ga", 0.9623, 0.7124, 0.7537], ["N", 0.822, 0.6651, 0.6364], ["Ga", 0.9867, 0.8342, 0.6495], ["Ga", 0.5178, 0.3235, 0.6459], ["O", 0.7495, 0.1321, 0.7713], ["O", 0.7946, 0.4388, 0.9025], ["O", 0.7213, 0.3575, 0.7845], ["O", 0.4805, 0.6641, 0.8169], ["Ga", 0.1672, 0.0601, 0.7519], ["Be", 0.4897, 0.2255, 0.7497], ["Ga", 0.7883, 0.4267, 0.8207], ["N", 0.8169, 0.7383, 0.7423], ["Be", 0.904, 0.0567, 0.6459], ["O", 0.7902, 0.1308, 0.9586], ["O", 0.3755, 0.5705, 0.6871], ["N", 0.9511, 0.206, 0.8903], ["Be", 0.0253, 0.3802, 0.8942], ["O", 0.5152, 0.6263, 0.7345], ["O", 0.3127, 0.5304, 0.8594], ["O", 0.6346, 0.3035, 0.8441]]}, "definitions": "The barrier for holes is the channel's valence edge less the insulator's, and that for electrons is the insulator's conduction edge less the channel's. By our own rule, the glass's valence edge passes over one filled level for every 20 anions, which in oxides usually puts it 0.2 to 0.7 eV under the highest, and with nitrogen can put it further. Its conduction edge passes over up to as many empty levels that are spread over fewer than ten atoms.", "run_times": ["r²SCAN and HSE06 on the channel's crystal (4 atoms): 11 s on 16 vCPUs (Intel Xeon).", "melt, quench and vibrations of the glass with PET-MAD, 6 runs (139 atoms): 2,991 to 3,067 s each on 4 vCPUs (AMD EPYC).", "r²SCAN relaxation of the glass in the DFT code, 6 runs (139 atoms): 211 to 377 s each on 16 vCPUs (AMD EPYC, Intel Xeon).", "levels of the glass in the DFT code, once with HSE06 and twice with dielectric-dependent PBE0, 6 runs (139 atoms): 405 to 695 s each on 16 vCPUs (AMD EPYC, Intel Xeon).", "melt and quench of the insulator on the channel with PET-MAD, 10 runs (325 atoms): 793 to 2,318 s each on 16 vCPUs (AMD EPYC, Intel Xeon).", "r²SCAN relaxation of the stack in the DFT code, 10 runs (415 atoms): 409 to 897 s each on 16 vCPUs (AMD EPYC, Intel Xeon)."]}